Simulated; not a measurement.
{"material": "Pm-3m Ni₃Si(100) on P-6m2 ZrTe(10-10)", "family": "joints between two conductors", "design": {"substrate": "ZrTe", "film": "Ni3Si", "fit": 1}, "method": "One abrupt interface between two stoichiometric slabs in vacuum, at 0 K, with the film strained to the substrate. Indices are on the axes of each space group's standard setting. Each crystal was relaxed beforehand in r²SCAN+rVV10 in VASP. The learned potential PET-MAD ranked its faces and endings, and with D3 chose the arrangement, and but for magnetic metals and some other magnets set the film's thinning and inner displacements and each slab's far face, which DFT holds as they are. r²SCAN+rVV10 in our DFT code (PAW, 480 eV, dipole correction) relaxed up to 6 Å on each side of the interface, and the same atoms of each slab alone, for up to three pairs of endings. The values are those of the pair with the highest work of separation less the cost of its two cuts, which is the potential's less what the bare slabs gain in DFT.", "check_against_measurements": {"summary": "The works were compared with published values for 30 pairs. The 6 pairs of solid elements, whose values rest on estimated surface energies, were 0.27 J/m² off (root mean square), but the 24 of a metal on a carbide, nitride or boride, mostly measured as liquid drops and then raised by 28% (the median by which the solid metals' calculated surface energies exceed their liquids' measured surface tensions), were 1.3 J/m² too high on average, and their differences hardly beat predicting none (1.15 against 1.26 J/m²). The work functions of 41 faces, nearly all of elements, were 0.31 eV off, and 0.11 eV too low on average. Works between other compounds, and the distance, are unchecked. About a fifth of the library was added after this comparison: most of its magnets, ordered alloys and semimetals, every crystal of over 24 atoms, and those with Pr, Nd or a noble gas.", "properties": {"work of separation": {"bar": "missed, with an error in a change of 1.18 J/m², against a bar of 0.45 and 1.44 for predicting no change", "least_change_taken_as_resolved": "1.45 J/m²"}, "contact potential": {"bar": "missed, with an error in a change of 0.41 eV, against a bar of 0.30 and 0.82 for predicting no change", "least_change_taken_as_resolved": "0.45 eV"}}}, "warnings": ["Nothing tests how far the two crystals would react in time, or whether this interface could be grown. Other faces, endings or oxygen contents can give very different values."], "substrate": {"formula": "ZrTe", "space_group": "P-6m2", "lattice_lengths_A": [3.785, 3.785, 3.873], "face": "(10-10)", "cells_in_the_ending": 1, "outer_planes_before_relaxing": "Te, Zr at 1.1 Å", "on_the_relaxed_bare_face": "each element's outermost atom lies at a depth of 0.0 Å for Te and 1.2 Å for Zr", "bare_work_function_eV": 4.64}, "film": {"formula": "Ni3Si", "space_group": "Pm-3m", "lattice_lengths_A": [3.458, 3.458, 3.458], "face": "(100)", "cells_in_the_ending": 1, "outer_planes_before_relaxing": "Ni₂, NiSi at 1.7 Å", "on_the_relaxed_bare_face": "each element's outermost atom lies at a depth of 0.0 Å for Ni and 1.6 Å for Si", "note": "The lattice lengths are the unstrained crystal's, and the bare levels the strained film's.", "bare_work_function_eV": 5.08}, "fit": "5 cells of Ni₃Si(100) on 4 of ZrTe(10-10), with [02-1] along [1-210], in 58.7 Å² and 112 atoms; the film is strained by +0.2% and −2.1% in the plane and +1.0% along its normal", "values": {"work_of_separation_J_per_m2": 2.17, "shortest_distance_across_A": 2.36, "contact_potential_eV": 0.43}, "standard_errors": {}, "definitions": {"work_of_separation_J_per_m2": "The energy to part the interface into two relaxed slabs, with the film still strained.", "shortest_distance_across_A": "The shortest distance between an atom of the substrate and one of the film.", "contact_potential_eV": "The film's work function less the substrate's, on the bare faces that join."}, "search": ["the learned potential PET-MAD, with D3's dispersion, relaxed 32 placings of 2 pairs of endings, and has a work of separation of 2.23 J/m² for this one", "ZrTe ends, before relaxing and in one cell of its face, in Te, Zr at 1.1 Å", "Ni₃Si ends, before relaxing and in one cell of its face, in Ni₂, NiSi at 1.7 Å"], "other_endings": ["in the same DFT with Ni₃Si ending in NiSi, Ni₂ at 1.7 Å, which ranks 1.14 J/m² behind: contact potential −0.10 eV and work of separation 1.02 J/m², with a bare work function of 4.54 eV for Ni₃Si and Ni–Te nearest across (its joined cell's furthest atom, of Si, moved 0.20 Å)"], "bonding": "shortest distance across 2.36 Å (Ni–Te, the film's atom first); contacts within 1.17 times their covalent radii and 0.7 Å of both atoms' shortest: Ni–Te 20.5 per nm² at 2.36–3.05 Å, Ni–Zr 11.9 per nm² at 3.16–3.24 Å", "structure": {"cell_A": [[7.571, 0.0, 0.0], [0.0, 7.747, 0.0], [0.0, 0.0, 38.4]], "symbols": "Zr Te Zr Te Zr Te Zr Te Zr Te Zr Te Zr Te Zr Te Zr Te Zr Te Zr Te Zr Te Zr Te Zr Te Zr Te Zr Te Ni Si Ni Ni Ni Si Ni Ni Ni Si Ni Ni Ni Si Ni Ni Ni Si Ni Ni Ni Si Ni Ni Ni Si Ni Ni Ni Si Ni Ni Ni Si Ni Ni Ni Si Ni Ni Ni Si Ni Ni Ni Si Ni Ni Ni Si Ni Ni Ni Si Ni Ni Ni Si Ni Ni Ni Si Ni Ni Ni Si Ni Ni Ni Si Ni Ni Ni Si Ni Ni Ni Si Ni Ni", "substrate_atoms": 32, "positions_from_the_learned_potential_A": [[1.88, 0.0, 6.83], [3.78, 1.94, 7.58], [7.57, 7.75, 9.79], [1.89, 1.94, 10.9], [1.89, 7.74, 13.08], [3.78, 1.93, 14.17], [0.01, 0.01, 16.34], [1.91, 1.95, 17.49], [1.88, 3.87, 6.83], [3.78, 5.81, 7.58], [7.57, 3.87, 9.79], [1.89, 5.81, 10.9], [1.9, 3.88, 13.08], [3.8, 5.82, 14.16], [0.01, 3.87, 16.34], [1.89, 5.81, 17.32], [5.67, 0.0, 6.83], [7.56, 1.94, 7.58], [3.78, 7.75, 9.79], [5.68, 1.94, 10.9], [5.69, 0.0, 13.08], [0.01, 1.94, 14.17], [3.79, 7.74, 16.35], [5.68, 1.94, 17.32], [5.67, 3.87, 6.83], [7.56, 5.81, 7.58], [3.78, 3.87, 9.79], [5.68, 5.81, 10.9], [5.68, 3.87, 13.08], [7.57, 5.81, 14.17], [3.79, 3.88, 16.34], [5.69, 5.82, 17.4], [4.97, 3.53, 31.57], [5.73, 5.85, 31.43], [6.48, 4.31, 29.8], [4.21, 5.08, 29.8], [4.97, 3.53, 28.06], [5.73, 5.85, 28.04], [6.48, 4.3, 26.32], [4.21, 5.08, 26.32], [4.97, 3.53, 24.57], [5.72, 5.85, 24.57], [6.47, 4.3, 22.87], [4.21, 5.1, 22.87], [4.94, 3.63, 21.13], [5.73, 5.86, 21.04], [6.45, 4.25, 19.31], [4.17, 5.11, 19.34], [6.48, 0.43, 31.57], [7.24, 2.76, 31.43], [0.43, 1.21, 29.8], [5.73, 1.98, 29.8], [6.48, 0.43, 28.06], [7.24, 2.76, 28.04], [0.43, 1.21, 26.32], [5.72, 1.98, 26.32], [6.48, 0.43, 24.57], [7.24, 2.76, 24.57], [0.42, 1.21, 22.84], [5.72, 1.98, 22.79], [6.5, 0.33, 21.13], [7.29, 2.79, 21.09], [0.38, 1.17, 19.37], [5.72, 1.98, 19.67], [1.94, 1.98, 31.57], [2.7, 4.3, 31.43], [3.45, 2.76, 29.8], [1.18, 3.53, 29.8], [1.94, 1.98, 28.06], [2.7, 4.31, 28.04], [3.45, 2.76, 26.32], [1.18, 3.53, 26.32], [1.94, 1.98, 24.57], [2.7, 4.3, 24.57], [3.45, 2.76, 22.84], [1.18, 3.53, 22.84], [1.94, 1.99, 21.09], [2.71, 4.25, 21.09], [3.49, 2.79, 19.35], [1.16, 3.57, 19.35], [3.46, 6.63, 31.57], [4.21, 1.21, 31.43], [4.97, 7.4, 29.8], [2.7, 0.43, 29.8], [3.45, 6.63, 28.06], [4.21, 1.21, 28.04], [4.97, 7.4, 26.32], [2.7, 0.43, 26.32], [3.45, 6.63, 24.57], [4.21, 1.21, 24.57], [4.98, 7.41, 22.88], [2.69, 0.43, 22.84], [3.55, 6.67, 21.13], [4.16, 1.18, 21.09], [5.0, 7.45, 19.29], [2.72, 0.4, 19.37], [0.43, 5.08, 31.57], [1.18, 7.4, 31.43], [1.94, 5.85, 29.8], [7.24, 6.63, 29.8], [0.43, 5.08, 28.06], [1.19, 7.4, 28.04], [1.94, 5.85, 26.32], [7.24, 6.63, 26.32], [0.43, 5.08, 24.57], [1.18, 7.4, 24.57], [1.94, 5.85, 22.78], [7.24, 6.61, 22.87], [0.33, 5.04, 21.13], [1.17, 7.45, 21.09], [1.94, 5.86, 19.67], [7.28, 6.6, 19.32]], "relaxed_positions_A": [[1.88, 0.0, 6.83], [3.78, 1.94, 7.58], [7.57, 7.75, 9.79], [1.89, 1.94, 10.9], [1.9, 7.74, 13.08], [3.78, 1.93, 14.18], [-0.0, -0.01, 16.36], [1.91, 1.95, 17.52], [1.88, 3.87, 6.83], [3.78, 5.81, 7.58], [7.57, 3.87, 9.79], [1.89, 5.81, 10.9], [1.9, 3.88, 13.08], [3.79, 5.82, 14.16], [-0.01, 3.88, 16.36], [1.89, 5.81, 17.34], [5.67, 0.0, 6.83], [7.56, 1.94, 7.58], [3.78, 7.75, 9.79], [5.68, 1.94, 10.9], [5.68, 0.01, 13.09], [0.01, 1.94, 14.18], [3.81, 7.73, 16.37], [5.68, 1.94, 17.35], [5.67, 3.87, 6.83], [7.56, 5.81, 7.58], [3.78, 3.87, 9.79], [5.68, 5.81, 10.9], [5.68, 3.86, 13.09], [7.57, 5.81, 14.16], [3.81, 3.9, 16.36], [5.7, 5.81, 17.41], [4.97, 3.53, 31.62], [5.72, 5.85, 31.48], [6.48, 4.3, 29.85], [4.21, 5.08, 29.85], [4.96, 3.53, 28.1], [5.72, 5.85, 28.09], [6.48, 4.3, 26.37], [4.21, 5.08, 26.37], [4.96, 3.53, 24.62], [5.72, 5.85, 24.62], [6.46, 4.29, 22.92], [4.2, 5.1, 22.91], [4.93, 3.63, 21.16], [5.72, 5.85, 21.07], [6.44, 4.23, 19.31], [4.16, 5.11, 19.34], [6.48, 0.43, 31.62], [7.24, 2.75, 31.48], [0.42, 1.2, 29.85], [5.72, 1.98, 29.85], [6.48, 0.43, 28.1], [7.24, 2.75, 28.09], [0.42, 1.2, 26.37], [5.72, 1.98, 26.37], [6.48, 0.43, 24.62], [7.24, 2.75, 24.62], [0.42, 1.21, 22.87], [5.72, 1.98, 22.82], [6.51, 0.31, 21.16], [7.28, 2.78, 21.13], [0.37, 1.16, 19.38], [5.72, 1.98, 19.7], [1.94, 1.98, 31.62], [2.7, 4.3, 31.48], [3.45, 2.75, 29.85], [1.18, 3.53, 29.85], [1.94, 1.98, 28.1], [2.7, 4.3, 28.09], [3.45, 2.75, 26.37], [1.18, 3.53, 26.37], [1.94, 1.98, 24.62], [2.69, 4.3, 24.62], [3.45, 2.75, 22.87], [1.19, 3.53, 22.87], [1.94, 1.98, 21.09], [2.71, 4.26, 21.13], [3.5, 2.79, 19.36], [1.16, 3.57, 19.35], [3.45, 6.63, 31.62], [4.21, 1.2, 31.48], [4.96, 7.4, 29.85], [2.69, 0.43, 29.85], [3.45, 6.63, 28.1], [4.21, 1.2, 28.09], [4.96, 7.4, 26.37], [2.69, 0.43, 26.37], [3.45, 6.63, 24.62], [4.21, 1.2, 24.62], [4.98, 7.41, 22.92], [2.68, 0.43, 22.87], [3.56, 6.69, 21.16], [4.17, 1.18, 21.13], [5.0, 7.47, 19.29], [2.72, 0.39, 19.37], [0.42, 5.08, 31.62], [1.18, 7.4, 31.48], [1.94, 5.85, 29.85], [7.24, 6.63, 29.85], [0.42, 5.08, 28.1], [1.18, 7.4, 28.09], [1.94, 5.85, 26.37], [7.24, 6.63, 26.37], [0.42, 5.08, 24.62], [1.18, 7.4, 24.62], [1.94, 5.85, 22.81], [7.24, 6.61, 22.91], [0.31, 5.02, 21.15], [1.16, 7.44, 21.13], [1.94, 5.86, 19.7], [7.29, 6.59, 19.33]], "largest_force_eV_per_A": 0.014}, "run_times": ["structure search with the learned potential PET-MAD and D3 (112 atoms): 121 s on 16 vCPUs (Intel Xeon).", "r²SCAN+rVV10 relaxation of a slab in our DFT code, 4 runs (32 to 112 atoms): 25 to 246 s each on 16 vCPUs (AMD EPYC, Intel Xeon).", "r²SCAN+rVV10 single point of a slab in our DFT code, 4 runs (32 to 112 atoms): 21 to 250 s each on 16 vCPUs (AMD EPYC).", "r²SCAN+rVV10 relaxation of a slab in our DFT code (112 atoms): 541 s on 16 vCPUs (AMD EPYC).", "r²SCAN+rVV10 single point of a slab in our DFT code (112 atoms): 833 s on 16 vCPUs (AMD EPYC)."]}